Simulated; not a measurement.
{"formula": "Zn2NCl", "space_group": "Pna2_1", "property": "orbital make-up of the electronic states", "method": {"name": "r²SCAN, with Löwdin's projections of the states", "program": "our DFT code", "known_error": "In our tests on 61 crystals, our DFT code and VASP agreed within 0.05 eV on a centre and 1 point on a share nine times in ten, but another choice of orbitals often changes a share by 10 to 60% of itself, and typically moves a centre by 0.1 eV, or by 0.3 for an early metal's d and 0.7 for a metal's p."}, "notes": ["Our DFT code projects the states on free atoms' orbitals, made orthogonal by Löwdin's method, and our own script averages over energy, so counts and shares are approximate.", "A shell's centre is the mean energy of the middle 80% of its filled states, over all its element's atoms, and its marks are the means around their 10% and 90% points. Its count includes its share of the bonds, so a formally empty shell has one too.", "What a shell has below the lowest energy that is counted, as in the 2s bands of N, O and F, is left out, so its count can be short.", "In our tests against measurement (in arXiv:1505.05245 and arXiv:2007.11150), r²SCAN put the d states of Zn and Cd 1.6 to 3.2 eV too high.", "Energies are from the valence-band top, and states are counted down to −12 eV, or −17 for Zn 3d. A shell may have gaps between its marks, so its centre is a mean and needn't be a level. Weight in a distant band can pull a mark far out, and the centre too.", "The shares of the highest filled and the lowest empty state are means over any states that are degenerate with them. Those within 0.3 eV can differ, since a flatter band nearby can outweigh that state.", "The remaining notes are on the crystal's structure and ground state.", "The gap in r²SCAN is typically 20 to 30% too narrow, by our tests."], "caution": "Some of these results are doubtful; see the notes after them.", "values": {"filled_shells": {"Zn 3d": {"electrons_per_atom": 9.9, "centre_eV": -5.38, "lower_mark_eV": -6.2, "upper_mark_eV": -4.1}, "N 2p": {"electrons_per_atom": 4.9, "centre_eV": -2.27, "lower_mark_eV": -6.2, "upper_mark_eV": -0.4}, "Cl 3p": {"electrons_per_atom": 5.7, "centre_eV": -2.61, "lower_mark_eV": -4.6, "upper_mark_eV": -1.0}}, "shares_within_0.3_eV_of_the_valence_band_top_percent": {"N 2p": 60, "Cl 3p": 17, "Zn 3d": 15, "the rest": 7}, "shares_within_0.3_eV_of_the_conduction_band_bottom_percent": {"Zn 3d": 5, "N 2p": 3, "Cl 3p": 2, "the rest": 89}, "shares_of_the_highest_filled_state_percent": {"N 2p": 61, "Zn 3d": 17, "Cl 3p": 14, "the rest": 8}, "shares_of_the_lowest_empty_state_percent": {"Zn 3d": 5, "N 2p": 1, "Cl 3p": 1, "the rest": 93}}, "structure": {"cell": {"a": 6.117, "b": 7.412, "c": 5.95}, "sites": [["Zn", "4a", 0.0169, 0.0263, 0], ["Zn", "4a", 0.1096, 0.6671, 0.1895], ["N", "4a", 0.082, 0.1288, 0.7237], ["Cl", "4a", 0.0856, 0.615, 0.733]], "relaxed_in": "r²SCAN", "starting_structure": "a calculated one from the Materials Project"}, "ground_state": {"method": "r²SCAN", "program": "our DFT code", "energy_above_hull_meV_per_atom": 0, "magnetic_order": "none"}, "notes_on_the_results": {"notes": ["The rest of the states lies in shells that aren't named, such as most elements' outer s, or in no orbital, as between the atoms. At the conduction-band bottom it is so large that the named shells are a poor description. Most metals' empty p shells aren't projected on, so their neighbours' counts and shares take in part of that weight."]}, "run_times": {"this_property": ["Our DFT code, r²SCAN single point with density of states (16 atoms, 80 k-points, 720-point k-mesh for the density of states): 42 s on 16 vCPUs (AMD EPYC)."]}}